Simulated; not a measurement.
{"formula": "WMo3Te2Se6", "space_group": "P3m1", "property": "phonon spectrum", "method": {"name": "harmonic phonons by finite displacements in r²SCAN+rVV10", "program": "The DFT code for the forces and phonopy 4.13 for the interpolation, with our own scripts for the force constants and sums", "known_error": "In our tests of r²SCAN on insulators without moments, the highest optical frequency at Γ, without any longitudinal shift, was typically 1.3% from the measured one (91 crystals) and the entropy at 298 K 1.2% (62), with nine in ten within about 6 and 4%, but one soft polar mode was 30% too low."}, "notes": ["The force constants are from frozen waves at 4 distinct wavevectors, on a superlattice that is at least 6 Å across.", "The LO–TO splitting is from Born charges and ε∞ found by perturbation theory with r²SCAN.", "The sums over the modes are given whether or not the crystal survives to each temperature, and leave out anharmonicity and thermal expansion.", "An instability between the calculated wavevectors could be missed, as could a weak one to a uniform strain.", "The Debye temperature is that of a Debye spectrum with the same mean frequency, and can lie far from the usual one, which rests on the sound waves.", "The dispersion's lines are in the reciprocal axes of the conventional cell, and run from Γ up to the wave that doubles the primitive cell. A point with * is interpolated, which is least sure for the lowest branches, and can make a real mode imaginary. At ζ = 0 the longitudinal modes have their shift for that direction. On a superlattice under 10 Å across, a low mode with * can be off by half or more, as one was in our test of HfVGe.", "The values leave out spin–orbit coupling.", "The remaining notes are on the crystal's structure and ground state.", "Without spin–orbit coupling, a narrow gap in r²SCAN+rVV10 of a compound of Sb, Te, Hg or Tl can be too wide as well as too narrow."], "caution": "Some of these results are doubtful; see the notes after them.", "values": {"has_imaginary_modes": null, "highest_frequency_cm-1": 350, "optical_frequencies_at_gamma_cm-1": [16, 16, 17, 17, 24, 24, 28, 28, 41, 120, 120, 166, 166, 167, 167, 172, 172, 177, 242, 242, 243, 243, 243, 245, 251, 281, 281, 281, 281, 297, 303, 348, 350], "frequencies_at_zone_boundary_cm-1": {"A": [8, 8, 10, 10, 14, 16, 21, 21, 23, 23, 35, 39, 120, 120, 166, 166, 167, 167, 172, 172, 177, 242, 242, 243, 243, 243, 245, 251, 281, 281, 281, 281, 297, 303, 349, 350], "M": [89, 96, 99, 106, 108, 118, 125, 128, 130, 134, 140, 161, 163, 165, 179, 180, 183, 189, 198, 201, 208, 215, 216, 224, 235, 245, 251, 254, 260, 273, 274, 274, 286, 286, 288, 288], "L": [89, 96, 99, 106, 108, 118, 125, 128, 130, 134, 140, 161, 163, 165, 179, 180, 183, 189, 198, 201, 208, 215, 216, 224, 235, 245, 251, 254, 260, 273, 274, 274, 286, 286, 288, 288]}, "dispersion_cm-1": {"(ζ, 0, 0)": {"ζ = 0": [0, 0, 0, 16, 16, 17, 17, 24, 24, 28, 28, 41, 120, 120, 166, 166, 167, 167, 172, 172, 177, 242, 243, 243, 243, 245, 246, 251, 281, 281, 281, 283, 297, 303, 348, 350], "ζ = 1/4*": [63, 67, 73, 74, 76, 79, 80, 81, 95, 98, 117, 118, 130, 154, 166, 173, 174, 181, 189, 190, 197, 223, 223, 224, 239, 243, 258, 263, 277, 278, 278, 283, 289, 291, 319, 320], "ζ = 1/2": [89, 96, 99, 106, 108, 118, 125, 128, 130, 134, 140, 161, 163, 165, 179, 180, 183, 189, 198, 201, 208, 215, 216, 224, 235, 245, 251, 254, 260, 273, 274, 274, 286, 286, 288, 288]}, "(ζ, ζ, 0)": {"ζ = 0": [0, 0, 0, 16, 16, 17, 17, 24, 24, 28, 28, 41, 120, 120, 166, 166, 167, 167, 172, 172, 177, 242, 243, 243, 243, 245, 246, 251, 281, 281, 281, 283, 297, 303, 348, 350], "ζ = 1/3*": [90, 123, 126, 128, 131, 134, 137, 137, 153, 155, 155, 158, 159, 163, 167, 192, 192, 193, 195, 198, 198, 201, 203, 207, 237, 244, 244, 256, 262, 269, 269, 271, 280, 280, 287, 288], "ζ = 1/2": [89, 96, 99, 106, 108, 118, 125, 128, 130, 134, 140, 161, 163, 165, 179, 180, 183, 189, 198, 201, 208, 215, 216, 224, 235, 245, 251, 254, 260, 273, 274, 274, 286, 286, 288, 288]}, "(0, 0, ζ)": {"ζ = 0": [0, 0, 0, 16, 16, 17, 17, 24, 24, 28, 28, 41, 120, 120, 166, 166, 167, 167, 172, 172, 177, 242, 242, 243, 243, 243, 245, 251, 281, 281, 281, 281, 297, 303, 349, 350], "ζ = 1/4*": [5, 5, 8, 13, 13, 20, 20, 22, 24, 24, 33, 40, 120, 120, 166, 166, 167, 167, 172, 172, 177, 242, 242, 243, 243, 243, 245, 251, 281, 281, 281, 281, 297, 303, 349, 350], "ζ = 1/2": [8, 8, 10, 10, 14, 16, 21, 21, 23, 23, 35, 39, 120, 120, 166, 166, 167, 167, 172, 172, 177, 242, 242, 243, 243, 243, 245, 251, 281, 281, 281, 281, 297, 303, 349, 350]}}, "density_of_states": {"bin_width_cm-1": 20, "percent_of_modes": [0, 1, 2, 4, 7, 8, 9, 5, 9, 10, 8, 5, 8, 10, 10, 1, 1, 0]}, "mean_frequency_cm-1": 188, "mean_frequency_by_element_cm-1": {"W": 161, "Mo": 223, "Te": 145, "Se": 189}, "debye_temperature_of_the_mean_frequency_K": 360, "widest_gap_cm-1": 0, "zero_point_energy_meV_per_atom": 34.9, "vibrational_free_energy_meV_per_atom": {"50 K": 35, "100 K": 31, "200 K": 15, "298 K": -12, "600 K": -138, "1000 K": -363}, "vibrational_entropy_J_per_K_mol_atoms": {"50 K": 2.7, "100 K": 9.5, "200 K": 22.0, "298 K": 30.9, "600 K": 47.6, "1000 K": 60.2}, "isochoric_heat_capacity_J_per_K_mol_atoms": {"50 K": 5.7, "100 K": 14.2, "200 K": 21.1, "298 K": 23.1, "600 K": 24.5, "1000 K": 24.8}, "isochoric_specific_heat_at_298_K_J_per_g_K": 0.231, "mean_on_site_force_constant_N_per_m": {"W": 348, "Mo": 320, "Te": 182, "Se": 186}, "rms_displacement_along_one_axis_at_298_K_Å": null, "rms_displacement_along_one_axis_at_0_K_Å": null, "rms_displacement_by_axis_at_298_K_Å": null}, "structure": {"cell": {"a": 3.358, "c": 26.798}, "sites": [["W", "1a", 0, 0, 0], ["Mo", "1a", 0, 0, 0.4854], ["Mo", "1b", "1/3", "2/3", 0.243], ["Mo", "1b", "1/3", "2/3", 0.7423], ["Te", "1a", 0, 0, 0.6726], ["Te", "1a", 0, 0, 0.8119], ["Se", "1a", 0, 0, 0.1818], ["Se", "1a", 0, 0, 0.3042], ["Se", "1b", "1/3", "2/3", 0.0614], ["Se", "1b", "1/3", "2/3", 0.4243], ["Se", "1b", "1/3", "2/3", 0.5467], ["Se", "1b", "1/3", "2/3", 0.9386]], "relaxed_in": "r²SCAN+rVV10", "starting_structure": "a calculated one from the Alexandria database"}, "ground_state": {"method": "r²SCAN+rVV10", "program": "dft", "energy_above_hull_meV_per_atom": 25, "magnetic_order": "none"}, "notes_on_the_results": {"notes": ["The optical frequencies at Γ are without the shift of the longitudinal modes, which takes none above the highest.", "The zone's boundary is listed only where a wave doubles the cell. The softest mode there has 35% of its kinetic energy on Te, 26% on Se, 21% on W and 18% on Mo, and moves the atoms mostly perpendicular to c.", "The spectrum has no gap wider than 6 cm⁻¹.", "A mode at Γ or on the zone's boundary is too soft, beside the calculation's noise, to be sure of its frequency or that it's real, so the displacements are unsettled and may be far off, and the sums at 50 to 200 K are less sure than the rest."]}, "run_times": {"this_property": ["r²SCAN+rVV10 single point (12 atoms, 288 k-points): 36 s on 4 vCPUs (AMD EPYC).", "r²SCAN+rVV10 single point, 84 runs: from 24 s (12 atoms, 288 k-points) to 98 s (24 atoms, 144 k-points) on 16 vCPUs (AMD EPYC), summing to 81 min.", "r²SCAN DFPT permittivity and Born charges with their ground state (12 atoms, 225 k-points, further k-points of its own for the field's response): 66 s on 16 vCPUs (AMD EPYC).", "phonopy, phonon spectrum and thermal properties from given force constants (12 atoms): 3 s on 4 vCPUs (AMD EPYC).", "phonopy, phonon density of states from given force constants (12 atoms): 2 s on 4 vCPUs (AMD EPYC).", "phonopy, phonon dispersion from given force constants (12 atoms): 2 s on 4 vCPUs (AMD EPYC).", "Together these used 22 vCPU-hours."]}}